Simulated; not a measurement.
{"formula": "Na2LiTlF6", "space_group": "P2_1/c", "property": "effective masses", "method": {"name": "r²SCAN without spin–orbit coupling or phonons, as the bare bands' conductivity masses, averaged over each edge's carriers at 300 K", "program": "The DFT code and BoltzTraP2 26.3.1", "known_error": "We have no test on bands as narrow as its holes', whose masses depend strongly on the functional, and whose real carriers often hop as small polarons, while in our tests the electrons' masses of 12 semiconductors were 8% off HSE06's."}, "notes": ["A carrier's mass is the harmonic mean over directions.", "The distance to the next band is the least at one k-point, among the states within 0.1 eV of the edge.", "Spin–orbit coupling on its heavy atoms can change the masses markedly.", "Coordinates of k are in the reciprocal axes of the conventional cell.", "The remaining notes are on the crystal's structure and ground state.", "The gap of a halide in r²SCAN is typically 25 to 35% too narrow, by our tests."], "caution": "Some of these results are doubtful; see the notes after them.", "values": {"electron_mass_mₑ": 0.9, "electron_masses_by_direction_mₑ": {"at 10° from the normal to the ab plane": 0.86, "along b": 0.91, "at 10° from a": 0.93}, "electron_density_of_states_mass_mₑ": 0.87, "effective_density_of_conduction_states_at_300_K_per_cm3": 2e+19, "conduction_bottom_at": "Γ", "distance_to_the_next_conduction_band_eV": 0.88, "hole_mass_mₑ": 11, "hole_masses_by_direction_mₑ": {"at 6° from the normal to the ab plane": 6.8, "along b": 13, "at 6° from a": 24}, "hole_density_of_states_mass_mₑ": 19, "effective_density_of_valence_states_at_300_K_per_cm3": 2e+21, "valence_top_at": "Γ", "distance_to_the_next_valence_band_eV": 0.0}, "structure": {"cell": {"a": 5.465, "b": 5.669, "c": 9.528, "beta": 122.05}, "sites": [["Na", "4e", 0.2109, 0.0651, 0.7411], ["Li", "2a", 0, 0, 0], ["Tl", "2d", 0.5, 0, 0.5], ["F", "4e", 0.1198, 0.2073, 0.4358], ["F", "4e", 0.2198, 0.694, 0.4268], ["F", "4e", 0.3796, 0.058, 0.246]], "relaxed_in": "r²SCAN", "starting_structure": "a calculated one from the Alexandria database"}, "ground_state": {"method": "r²SCAN", "program": "dft", "energy_above_hull_meV_per_atom": 28, "magnetic_order": "none"}, "notes_on_the_results": {"notes": ["With spin–orbit coupling the valence top is at the zone-boundary point k = (0.5, 0.5, −0.5), so the holes' masses may differ from these."]}, "run_times": {"this_property": ["r²SCAN single point with band energies, 5 runs (20 atoms, 36 k-points): from 7 s (bands at 113 k-points) to 19 s (bands at 320 k-points) on 16 vCPUs (Intel Xeon), summing to 72 s.", "BoltzTraP2, band interpolation and Boltzmann transport (20 atoms, 8 bands, 441 irreducible k-points): 6 s on 4 vCPUs (Intel Xeon).", "Together these used 20 vCPU-minutes."]}}